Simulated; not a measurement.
{"material": "amorphous SiO₂/largely crystalline HfO₂ with an oxide layer of Tm, at 10.9×10¹⁴ cations/cm²", "family": "thinner and thicker dipole layers between amorphous silica and largely crystalline hafnia", "design": {"dopant": "Tm", "codopant": null, "share": 50, "cations": 12}, "added_cations_1e14_per_cm2": {"Tm": 10.88}, "method": "Learned potentials made this structure. NEP89 quenched the two films, and PET-MAD relaxed them, and then, with every mass set to 25 u, melted the middle of the stack at 5000 K, held it at 3200 K for 4.5 ps, cooled it to 1400 K in 9 ps and then to 100 K, and relaxed it. r²SCAN in our DFT code at 500 eV (PAW, Γ point, dipole correction) then relaxed it for up to 12 steps, towards 0.12 eV/Å. Atoms tagged 0 stayed where the potentials put them, and those tagged 2 moved as one body. The undoped stacks' and crystalline oxides' values were calculated beforehand in our DFT code, with the same PAW files. A threshold shift is the vacuum step of a blank, which is the same stack with a layer of HfO₂, less this stack's. The learned potential is poor for open 4f shells, so it melted Lu in place of Tm, and only the DFT relaxation tells the two apart. There Tm is trivalent, with its 4f electrons held in the core, so their levels are left out of the gap. The blank's layer has as many cations as this one. What HSE06 adds to the blank is taken from a blank with eight. No cell was tested for whether bonds still join the silica to the hafnia.", "check_against_measurements": "At this dose the method failed its check. With La, Al and Y, mean shifts from the blank were 0.37 V off, where predicting no shift gives 0.29, though the three came out in the measured order. From the stack with no layer, which wasn't the check's zero, they were 0.20 V off. The measured values were interpolated or scaled from other doses, and the other elements and quantities are unchecked at this one. No measured shift was compared for Tm.", "limits": "There is no silicon channel, gate metal or fixed charge, and the layer was put at the interface by hand. The potentials have no explicit long-range electrostatics. PET-MAD's energies favour large dipoles more than r²SCAN's do, so it probably exaggerates differences between layers. The slab's free faces can set its gap. The melt's height is fixed by an assumed volume for each oxide, which the added thickness mostly repeats.", "note": "This is one small glass. Its step scatters from glass to glass by 0.6 to 1.2 V, depending on the layer, so only the mean of many is a prediction. A state's shares are as our DFT code divides it among the atoms, and another division would give other shares.", "caution": "Some of these results are doubtful; see the notes after them.", "zero_of_the_shifts": "The blank only adds HfO₂ to HfO₂, which should shift nothing, yet its vacuum step lies 0.41 ± 0.05 V from that of the stack with no layer, for an unknown cause. So the zero of these shifts is unsure by about that much, and those from the blank were mostly more negative than the measured ones. This layer's mean shift is negative from the blank and positive from the stack with no layer, so the calculation doesn't show which way it moves a threshold.", "threshold_shift_of_all_cells_V": {"mean": -0.392, "standard_error": 0.08, "cells": 128, "mean_from_the_stack_with_no_layer": 0.018}, "r2SCAN": {"vacuum_step_hafnia_less_silica_eV": -1.805, "slab_gap_eV": 3.692, "highest_filled_state_shares": {"O": 0.95, "Si": 0.03, "Hf": 0.0, "Tm": 0.02}, "lowest_empty_state_shares": {"O": 0.4, "Si": 0.0, "Hf": 0.6, "Tm": 0.0}, "threshold_shift_V": 0.748, "largest_force_left_eV_per_angstrom": 0.441, "dopants": {"Tm": {"effective_coordination_number": 4.98, "oxygen_bond_angstrom": 2.192, "share_of_its_oxygens_on_Si": 0.61, "share_of_its_oxygens_on_Hf": 0.31}}, "Si_O_Si_bridges": 38, "oxygens_on_one_Si": 20, "O_O_bonds": 0}, "structure_from_the_learned_potentials": {"cell_angstrom": [10.5, 10.5, 30.0], "elements": "O Si O O Si O O O Si O O O Si Si O O Si O O Si Si Si O O O O O O O Si Si O O Si O Si Si O Si O O O O O O O Si O O Si O Si O Si O Si O O O Si O O O Si O O Si Si O O O O O O Hf O O Hf O Hf O Hf O O Hf O O O O O O Hf O O Hf Hf O O Hf O Hf O O O O O O Hf Hf Hf O Hf O Hf Hf O Hf O O O O Hf O O O Hf Hf O O Hf O O O Hf O O Hf O O O Hf O O O O O Tm O Tm O Tm O O Tm O O Tm O Tm Tm O O Tm O Tm O O O Tm O O Tm Tm O", "tags": "111010011110011110000000011011011100110100001000111110100110100100001011222122221211212122112121111122112111112221121122112212211222121112221221111111111111111111111111111111", "positions_angstrom": [[5.951, 0.511, 11.948], [6.209, 9.825, 13.019], [5.988, 6.163, 8.918], [5.727, 4.44, 7.172], [3.72, 3.592, 15.622], [9.86, 3.636, 5.772], [4.069, 10.345, 7.51], [7.341, 7.869, 10.39], [2.004, 2.583, 10.266], [6.756, 3.723, 9.379], [5.607, 5.978, 11.685], [3.89, 1.062, 5.168], [5.192, 7.603, 5.956], [5.872, 1.822, 11.024], [0.626, 6.056, 10.282], [1.767, 3.986, 9.392], [1.583, 5.573, 9.031], [2.062, 2.992, 5.521], [9.553, 6.292, 5.93], [6.739, 4.906, 8.329], [4.602, 10.347, 5.965], [10.162, 10.208, 6.398], [0.714, 2.523, 7.708], [4.682, 3.587, 5.084], [3.867, 2.398, 7.426], [2.364, 6.104, 13.036], [4.99, 3.018, 11.565], [0.279, 1.008, 5.6], [8.815, 2.11, 8.889], [8.415, 8.604, 9.285], [3.622, 2.554, 5.807], [1.065, 1.103, 14.837], [2.239, 2.989, 11.825], [5.836, 7.477, 11.093], [6.201, 0.14, 6.133], [4.479, 6.776, 8.8], [8.778, 2.177, 15.818], [0.568, 1.753, 10.155], [4.22, 1.172, 8.452], [3.028, 1.509, 9.568], [7.399, 4.626, 5.196], [4.439, 8.884, 5.258], [8.222, 4.952, 7.643], [5.248, 6.187, 5.161], [5.533, 1.288, 9.456], [1.017, 6.368, 7.637], [5.783, 4.693, 5.579], [9.318, 7.638, 8.266], [9.022, 6.236, 11.997], [10.027, 5.265, 11.181], [0.33, 5.96, 14.756], [1.372, 6.99, 13.955], [5.613, 10.114, 14.482], [8.778, 4.847, 6.096], [4.666, 7.859, 9.995], [7.301, 9.563, 6.635], [8.658, 9.953, 5.857], [10.287, 4.17, 12.344], [3.869, 2.14, 16.302], [10.303, 7.266, 7.021], [7.524, 2.399, 11.269], [10.142, 0.188, 7.952], [4.367, 7.405, 7.326], [8.132, 3.105, 9.927], [7.586, 9.566, 8.238], [0.325, 8.695, 6.367], [10.347, 1.604, 8.719], [0.586, 2.57, 6.092], [9.081, 4.368, 10.2], [6.732, 8.081, 6.233], [9.406, 9.265, 10.349], [3.152, 5.966, 9.145], [8.764, 9.435, 22.902], [5.264, 6.712, 23.101], [1.765, 8.186, 24.487], [8.968, 6.007, 19.718], [3.506, 1.79, 24.911], [0.011, 0.35, 23.381], [5.257, 4.182, 22.904], [0.011, 5.598, 23.388], [7.796, 9.441, 13.308], [5.266, 8.185, 24.491], [3.449, 3.378, 20.49], [0.152, 3.378, 20.749], [7.012, 0.348, 23.388], [1.488, 9.097, 19.796], [7.01, 1.788, 24.916], [0.499, 10.398, 17.342], [0.014, 9.481, 24.854], [1.762, 6.711, 23.099], [5.232, 5.914, 19.383], [8.772, 2.332, 20.852], [1.761, 1.462, 23.095], [0.057, 0.829, 21.253], [8.758, 2.934, 24.492], [1.87, 7.486, 20.973], [3.811, 8.524, 20.518], [2.976, 6.753, 17.94], [7.227, 10.18, 19.522], [1.786, 1.247, 19.253], [1.758, 2.934, 24.488], [7.017, 9.481, 24.864], [3.489, 6.082, 21.29], [5.722, 7.599, 16.085], [3.514, 7.042, 24.911], [6.996, 3.336, 21.035], [3.605, 10.001, 17.626], [5.279, 2.308, 20.739], [0.012, 10.378, 19.264], [3.278, 5.106, 19.145], [0.011, 1.787, 24.912], [3.512, 5.599, 23.386], [8.763, 6.712, 23.1], [3.307, 10.216, 19.531], [1.799, 2.267, 21.035], [8.761, 1.465, 23.098], [10.42, 4.655, 19.022], [0.002, 7.381, 21.572], [3.516, 9.484, 24.862], [0.015, 7.039, 24.915], [3.459, 0.896, 21.314], [8.635, 7.486, 20.935], [5.269, 9.432, 22.906], [5.262, 1.461, 23.102], [5.676, 3.24, 18.904], [8.765, 8.185, 24.488], [7.011, 5.597, 23.389], [1.791, 3.977, 18.165], [4.004, 4.73, 16.79], [3.511, 0.348, 23.385], [7.002, 4.23, 24.865], [1.768, 9.433, 22.901], [10.446, 5.808, 17.43], [5.258, 2.936, 24.49], [7.011, 6.055, 21.299], [7.072, 0.818, 21.256], [5.252, 7.165, 20.944], [8.753, 4.184, 22.907], [7.016, 7.038, 24.916], [1.759, 4.183, 22.905], [7.096, 4.807, 19.365], [0.004, 4.23, 24.861], [3.507, 4.233, 24.862], [9.041, 9.002, 19.608], [7.562, 5.444, 14.58], [6.728, 8.471, 20.465], [4.009, 4.714, 12.378], [8.772, 1.028, 19.3], [8.162, 4.248, 13.04], [8.77, 0.544, 15.572], [1.484, 1.841, 16.854], [9.009, 8.26, 15.83], [10.019, 2.68, 16.782], [1.752, 5.615, 16.448], [2.229, 7.56, 15.299], [5.231, 0.719, 19.445], [10.477, 9.795, 15.353], [6.751, 10.262, 17.596], [3.793, 8.212, 16.6], [7.189, 9.352, 15.71], [7.265, 2.576, 16.291], [2.112, 3.702, 15.251], [9.006, 6.225, 15.982], [4.641, 4.156, 14.408], [5.69, 1.668, 17.356], [1.44, 5.829, 19.924], [8.703, 3.558, 19.186], [5.613, 8.477, 12.34], [5.954, 5.524, 15.953], [0.472, 8.284, 13.444], [7.385, 5.468, 17.479], [9.189, 8.348, 12.186], [0.873, 2.862, 13.643], [9.151, 2.895, 14.338]]}, "structure_after_r2SCAN": {"cell_angstrom": [10.5, 10.5, 30.0], "elements": "O Si O O Si O O O Si O O O Si Si O O Si O O Si Si Si O O O O O O O Si Si O O Si O Si Si O Si O O O O O O O Si O O Si O Si O Si O Si O O O Si O O O Si O O Si Si O O O O O O Hf O O Hf O Hf O Hf O O Hf O O O O O O Hf O O Hf Hf O O Hf O Hf O O O O O O Hf Hf Hf O Hf O Hf Hf O Hf O O O O Hf O O O Hf Hf O O Hf O O O Hf O O Hf O O O Hf O O O O O Tm O Tm O Tm O O Tm O O Tm O Tm Tm O O Tm O Tm O O O Tm O O Tm Tm O", "tags": "111010011110011110000000011011011100110100001000111110100110100100001011222122221211212122112121111122112111112221121122112212211222121112221221111111111111111111111111111111", "positions_angstrom": [[5.706, 0.485, 12.011], [6.237, 9.809, 12.977], [5.994, 6.172, 8.883], [5.727, 4.44, 7.172], [4.397, 3.572, 15.196], [9.86, 3.636, 5.772], [4.069, 10.345, 7.51], [7.368, 7.922, 10.309], [2.05, 2.611, 10.155], [6.748, 3.72, 9.374], [5.878, 5.951, 11.552], [3.89, 1.062, 5.168], [5.192, 7.603, 5.956], [5.834, 1.677, 10.938], [0.619, 5.882, 10.216], [1.886, 3.945, 9.208], [1.606, 5.533, 8.973], [2.062, 2.992, 5.521], [9.553, 6.292, 5.93], [6.739, 4.906, 8.329], [4.602, 10.347, 5.965], [10.162, 10.208, 6.398], [0.714, 2.523, 7.708], [4.682, 3.587, 5.084], [3.867, 2.398, 7.426], [3.113, 6.477, 12.647], [5.027, 2.961, 11.344], [0.279, 1.008, 5.6], [8.86, 2.228, 8.838], [8.455, 8.638, 9.28], [3.622, 2.554, 5.807], [1.842, 1.022, 14.48], [2.349, 3.106, 11.664], [5.951, 7.479, 11.038], [6.201, 0.14, 6.133], [4.479, 6.776, 8.8], [9.424, 1.879, 15.326], [0.59, 1.801, 10.144], [4.22, 1.172, 8.452], [3.043, 1.461, 9.562], [7.399, 4.626, 5.196], [4.439, 8.884, 5.258], [8.222, 4.952, 7.643], [5.248, 6.187, 5.161], [5.568, 1.17, 9.383], [1.017, 6.368, 7.637], [5.783, 4.693, 5.579], [9.318, 7.638, 8.266], [9.287, 6.608, 11.925], [10.042, 5.358, 11.307], [1.116, 6.163, 14.226], [2.038, 7.311, 13.47], [5.78, 9.979, 14.543], [8.778, 4.847, 6.096], [4.702, 7.842, 10.013], [7.301, 9.563, 6.635], [8.658, 9.953, 5.857], [10.407, 4.344, 12.511], [4.453, 2.122, 15.872], [10.303, 7.266, 7.021], [7.49, 2.124, 11.132], [10.142, 0.188, 7.952], [4.367, 7.405, 7.326], [8.086, 3.07, 9.933], [7.586, 9.566, 8.238], [0.325, 8.695, 6.367], [10.347, 1.604, 8.719], [0.586, 2.57, 6.092], [8.902, 4.289, 10.639], [6.732, 8.081, 6.233], [9.454, 9.358, 10.296], [3.148, 5.994, 9.162], [9.652, 9.67, 22.444], [6.153, 6.947, 22.643], [2.654, 8.421, 24.029], [9.739, 6.158, 19.136], [4.395, 2.025, 24.453], [0.899, 0.585, 22.923], [6.146, 4.418, 22.446], [0.9, 5.834, 22.93], [7.871, 9.727, 13.108], [6.155, 8.42, 24.033], [4.326, 3.532, 19.925], [1.034, 3.574, 20.281], [7.901, 0.583, 22.93], [2.365, 9.218, 19.452], [7.898, 2.023, 24.458], [1.388, 10.421, 16.992], [0.903, 9.716, 24.396], [2.651, 6.946, 22.641], [6.088, 5.941, 18.866], [9.67, 2.472, 20.351], [2.649, 1.697, 22.637], [0.926, 1.024, 20.804], [9.647, 3.17, 24.034], [2.772, 7.538, 20.498], [4.714, 8.594, 20.004], [3.862, 6.841, 17.246], [8.109, 10.27, 19.125], [2.636, 1.371, 18.804], [2.647, 3.169, 24.03], [7.906, 9.716, 24.406], [4.37, 6.224, 20.874], [6.489, 7.611, 15.657], [4.402, 7.277, 24.453], [7.886, 3.485, 20.52], [4.546, 10.201, 17.241], [6.172, 2.456, 20.227], [0.888, 10.475, 18.896], [4.148, 5.19, 18.441], [0.899, 2.022, 24.454], [4.4, 5.834, 22.928], [9.652, 6.947, 22.642], [4.173, 10.322, 19.145], [2.686, 2.467, 20.538], [9.65, 1.7, 22.641], [11.284, 4.873, 18.543], [0.887, 7.202, 21.035], [4.405, 9.719, 24.404], [0.904, 7.274, 24.457], [4.322, 1.074, 20.852], [9.493, 7.544, 20.462], [6.158, 9.667, 22.448], [6.151, 1.696, 22.644], [6.574, 3.225, 18.358], [9.654, 8.42, 24.031], [7.9, 5.832, 22.931], [2.495, 4.06, 17.61], [4.74, 4.641, 16.41], [4.4, 0.583, 22.927], [7.89, 4.465, 24.407], [2.657, 9.668, 22.443], [11.172, 5.887, 16.843], [6.147, 3.171, 24.032], [7.886, 6.157, 20.832], [7.979, 0.99, 20.804], [6.129, 7.21, 20.424], [9.641, 4.419, 22.449], [7.904, 7.273, 24.458], [2.647, 4.418, 22.447], [7.975, 4.867, 18.813], [0.892, 4.465, 24.404], [4.396, 4.468, 24.404], [9.931, 9.104, 19.234], [8.149, 5.124, 14.246], [7.607, 8.57, 20.072], [4.307, 4.735, 12.169], [9.657, 1.129, 18.824], [8.292, 3.631, 12.879], [9.612, 0.26, 15.394], [2.222, 1.888, 16.45], [9.638, 8.153, 14.833], [10.73, 2.718, 15.908], [2.496, 5.797, 15.877], [2.743, 7.986, 14.877], [6.108, 0.771, 19.075], [11.434, 9.68, 15.003], [7.543, 10.177, 17.246], [4.622, 8.576, 15.89], [7.92, 9.3, 15.305], [7.902, 2.248, 15.764], [2.836, 3.818, 14.737], [9.727, 6.118, 15.274], [5.386, 4.114, 14.039], [6.281, 1.468, 16.918], [2.403, 6.0, 19.285], [9.636, 3.664, 18.649], [5.725, 8.409, 12.361], [6.61, 5.551, 15.587], [1.116, 8.542, 12.932], [8.195, 5.492, 16.953], [9.515, 8.608, 12.232], [1.208, 2.838, 13.482], [9.558, 2.215, 13.698]]}, "notes_on_the_results": {"known_limit": "Where our DFT code holds a lanthanide's 4f shell in the core, it uses pslibrary's PAW files with an added f projector. That projector was set by agreement with VASP, so a repeat in VASP isn't wholly independent. "}, "run_times": ["melt and quench of 2 cells with the learned potential PET-MAD, 64 runs (174 atoms): 3,238 to 5,021 s each on 4 vCPUs (AMD EPYC).", "r²SCAN relaxation in our DFT code, 128 runs (174 atoms): 156 to 1,093 s each on 16 vCPUs (AMD EPYC, Intel Xeon).", "HSE06 single point in our DFT code, 4 runs (174 atoms): 609 to 1,750 s each on 16 vCPUs (AMD EPYC, Intel Xeon)."]}